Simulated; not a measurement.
{"formula": "Ca13Al14", "space_group": "C2/m", "property": "orbital make-up of the electronic states", "method": {"name": "r²SCAN, with Löwdin's projections of the states", "program": "our DFT code", "known_error": "In our tests on 61 crystals, our DFT code and VASP agreed within 0.05 eV on a centre and 1 point on a share nine times in ten, but another choice of orbitals often changes a share by 10 to 60% of itself, and typically moves a centre by 0.1 eV, or by 0.3 for an early metal's d and 0.7 for a metal's p."}, "notes": ["Our DFT code projects the states on free atoms' orbitals, made orthogonal by Löwdin's method, and our own script averages over energy, so counts and shares are approximate.", "A shell's centre is the mean energy of the middle 80% of its filled states, over all its element's atoms, and its marks are the means around their 10% and 90% points. Its count includes its share of the bonds, so a formally empty shell has one too.", "Energies are from the Fermi level, and states are counted down to −17 eV. A shell may have gaps between its marks, so its centre is a mean and needn't be a level. Weight in a distant band can pull a mark far out, and the centre too.", "Densities of states are of both spins, and are converged to about 5%, except beside narrow peaks and in dips. Those at the Fermi level are averaged over about 0.1 eV, so beside a steep edge they take in its tail.", "The rest of the states lies in shells that aren't named, such as most elements' outer s, or in no orbital, as between the atoms. Most metals' empty p shells aren't projected on, so their neighbours' counts and shares take in part of that weight.", "The empty d shell of Ca is projected on for the shares, and not for the counts.", "The d shell of Ca is wide enough to take in part of the neighbours' states, so its weight at the Fermi level can be too high."], "structure": {"cell": {"a": 15.456, "b": 9.811, "c": 9.684, "beta": 108.32}, "sites": [["Ca", "2a", 0, 0, 0], ["Ca", "4i", 0.1958, 0, 0.5842], ["Ca", "4i", 0.4962, 0, 0.297], ["Ca", "8j", 0.1381, 0.2183, 0.2735], ["Ca", "8j", 0.1462, 0.2026, 0.8663], ["Al", "4g", 0, 0.355, 0], ["Al", "4h", 0, 0.2255, 0.5], ["Al", "4i", 0.0018, 0, 0.6566], ["Al", "4i", 0.2596, 0, 0.1566], ["Al", "4i", 0.3405, 0, 0.9328], ["Al", "8j", 0.1579, 0.3657, 0.5832]], "relaxed_in": "r²SCAN", "starting_structure": "a calculated one from the Materials Project"}, "values": {"filled_shells": {"Al 3p": {"electrons_per_atom": 2.9, "centre_eV": -1.97, "lower_mark_eV": -5.2, "upper_mark_eV": -0.4}}, "states_at_the_fermi_level_per_eV_per_atom": 0.5, "mean_states_per_eV_per_atom_in_ranges_from_the_fermi_level": {"−1.5 to 0 eV": 0.59, "−0.3 to 0 eV": 0.56, "0 to 0.3 eV": 0.36, "0 to 1.5 eV": 0.58}, "shares_at_the_fermi_level_percent": {"Al 3p": 51, "Ca 3d": 40, "the rest": 10}, "states_at_the_fermi_level_per_eV_per_atom_of_its_element": {"Ca 3d": 0.41, "Al 3p": 0.49}}, "ground_state": {"method": "r²SCAN", "program": "our DFT code", "energy_above_hull_meV_per_atom": 2, "magnetic_order": "none"}, "notes_on_the_results": {"notes": ["Within 1.5 eV of the Fermi level the density of states, per eV and atom and averaged over about 0.1 eV, is highest (1.01) at +1.45 eV. Within 1.5 eV of the Fermi level it is lowest (0.30) at +0.40 eV."]}, "run_times": {"this_property": ["Our DFT code, r²SCAN single point with density of states, 2 runs (27 atoms, 100 k-points, 448-point k-mesh for the density of states): 74 to 78 s each on 16 vCPUs (AMD EPYC).", "Of these, the runs added for the analysis of the shells (methods run: r²SCAN) used 21 vCPU-minutes.", "Of these, the runs added for the analysis of the Fermi level (methods run: r²SCAN) used 20 vCPU-minutes.", "A calculation may also rest on runs that weren't added for it."]}}